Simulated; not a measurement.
{"formula": "HoFeSi", "space_group": "P4/nmm", "property": "magnetic moments under pressure", "method": {"name": "r²SCAN, from cells of slightly less and more volume with the shape and atoms relaxed, at 0 K", "program": "our DFT code", "known_error": "In our tests of r²SCAN on three strongly magnetic metals, the net moment's fall with pressure was within 12% of the measured one in two of them, but three times too small in YFe₂, and in 29 crystals whose d ln m/d ln V was 1 or more, another meta-GGA found no magnetic order in half, and typically differed by a factor of two in the rest; none of those tests used our PAW files with 4f in the core."}, "notes": ["The remaining notes are on the crystal's structure and ground state.", "Ho is calculated as trivalent, with its 4f electrons held in the core, so their moment and levels are left out. Its PAW file is pslibrary's, regenerated with an added f projector that was set by agreement with VASP.", "r²SCAN puts the magnetic metals Cr, Fe and Co too low in energy beside many of their compounds, so one that has been made can seem unstable, most of all where that element is among its competing phases.", "r²SCAN can give a metal moments that are too large, or that the real one lacks, and can choose the wrong order."], "caution": "Some of these results are doubtful; see the notes after them.", "values": {"log_moment_slope_with_log_volume": 0.27, "hydrostatic_bulk_modulus_GPa": 99.3}, "structure": {"origin_choice": 2, "cell": {"a": 3.913, "c": 7.06}, "sites": [["Ho", "2c", 0.25, 0.25, 0.334], ["Fe", "2a", 0.75, 0.25, 0], ["Si", "2c", 0.25, 0.25, 0.7822]], "relaxed_in": "r²SCAN", "starting_structure": "a calculated one from the Materials Project"}, "ground_state": {"method": "r²SCAN", "program": "our DFT code", "energy_above_hull_meV_per_atom": 43, "magnetic_order_without_4f_moments": "ferromagnetic"}, "notes_on_the_results": {"notes": ["With 2% less and more volume (steps of 0.02 in ln V), and the shape and atoms relaxed, in the same magnetic order, the pressure changes by +2.07 and −1.90 GPa, which is a bulk modulus of 99.3 GPa. Each 1% of volume changes a by 0.33% and c by 0.34%.", "The integral of the spin density's size, which is 1.12 μB per atom, changes by −0.59% when squeezed and by +0.48% when stretched, so d ln m/d ln V is 0.27. The net moment changes by −0.007 and +0.005 μB per formula unit.", "Its elastic constants didn't settle whether the structure is mechanically stable, and these results are for it with its symmetry kept.", "The remaining notes are on the crystal's structure and ground state.", "Learned potentials relaxed some other structures of this formula and put them higher, and DFT didn't calculate them, so one may still be lower."]}, "run_times": {"this_property": ["Our DFT code, r²SCAN relaxation in a fixed cell, 5 runs (6 atoms, 810 k-points, spin-polarised): from 13 s (1 step) to 24 s (4 steps) on 16 vCPUs (AMD EPYC), summing to 90 s."]}}